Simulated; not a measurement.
{"formula": "MgZn2Ga", "space_group": "P4/mmm", "property": "electric field gradients and quadrupole couplings", "method": {"name": "r²SCAN", "program": "dft", "known_error": "In our tests on 74 crystals, 83 quadrupole couplings of various elements lay typically 10% from the measured ones, and within 25% four times in five, though small ones can be far off."}, "notes": ["The gradients are for atoms at rest. Vzz is the tensor's principal value of largest size. A coupling is the size of eQVzz/h, for the isotope's tabulated quadrupole moment Q (Stone, IAEA, INDC(NDS)-0833, 2021)."], "caution": "Some of these results are doubtful; see the notes after them.", "values": {"sites": {"Mg": {"Vzz_1e21_V_per_m2": -0.05, "asymmetry": 0.0, "isotope": "25Mg", "quadrupole_coupling_size_MHz": 0.263, "highest_NQR_line_MHz": 0.079}, "Zn": {"Vzz_1e21_V_per_m2": null}, "Ga": {"Vzz_1e21_V_per_m2": 2.33, "asymmetry": 0.0, "Vzz_axis": "along c", "isotope": "69Ga", "quadrupole_coupling_size_MHz": 9.63, "highest_NQR_line_MHz": 4.82}}}, "structure": {"cell": {"a": 4.025, "c": 4.009}, "sites": [["Mg", "1a", 0, 0, 0], ["Zn", "2e", 0, 0.5, 0.5], ["Ga", "1c", 0.5, 0.5, 0]], "relaxed_in": "r²SCAN", "starting_structure": "a calculated one from the Alexandria database"}, "ground_state": {"method": "r²SCAN", "program": "dft", "energy_above_hull_meV_per_atom": 82, "magnetic_order": "none"}, "notes_on_the_results": {"notes": ["In 10²¹ V/m², Vzz comes out as +0.09 (asymmetry 0.35) at Zn. That isn't given as a value, since it changes much with the k-points.", "By Löwdin's projections, Ga's p orbital along the axis of Vzz holds 1.07 electrons, and the two across it 1.15 each on average. These counts move charge from anions to cations, so they compare only between sites with like neighbours, and to about 0.03 electron. In our tests an imbalance of under 0.2 electron followed the gradient poorly.", "At Mg, a coarser mesh of k-points may change the gradient by up to a quarter, or by 0.04 × 10²¹ V/m² where it is small.", "The remaining notes are on the crystal's structure and ground state.", "Another structure of this formula, one from Alexandria in space group Cmcm, lies 50 meV per atom below the crystal."]}, "run_times": {"this_property": ["r²SCAN single point with electric field gradients (4 atoms, 14,896 k-points): 15 s on 16 vCPUs (AMD EPYC).", "r²SCAN single point with electric field gradients (4 atoms, 6,000 k-points): 23 s on 4 vCPUs (AMD EPYC).", "r²SCAN single point (4 atoms, 3,168 k-points): 18 s on 4 vCPUs (AMD EPYC).", "Together these used 6.7 vCPU-minutes."]}}